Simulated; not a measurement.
{"molecule": "Cu(CO)2", "what": "The cross section and rate for the ionisation of dicarbonylcopper by electrons, with its polarisability, in the gas", "formula": "C2CuO2", "ligands": {"CO": "carbonyl"}, "about": "Each species is calculated as one molecule in vacuum, in its lowest form found. Molecules are chosen to fill series, and some have never been made.", "series": ["The ions of M(CO)2, in the gas", "The ions of Cu(CO)ₙ, in the gas"], "method": {"structure": "The lowest form found of the neutral, a doublet, from starts that the learned potential OrbMol-v2 proposed. It was relaxed in ωB97X-D3(BJ), in PySCF.", "cross_section": "The binary-encounter-Bethe (BEB) model of Kim and Rudd (Phys. Rev. A 50, 3954), a formula with no fitted constant, on the binding and kinetic energies of Hartree–Fock orbitals from PySCF 2.15.1. Those are in def2-TZVP. The level with the largest share (99%) of the orbital that ωB97X-D3(BJ)'s ion lacks is moved to ωB97M-V's vertical ionisation energy, as is any that lies above that, and the others keep Hartree–Fock's energies, which are often too deep. The rates depend strongly on those levels, so they're rougher than the peak. It's the total over all the ions that a collision gives, but leaves out excitation followed by autoionisation. Orbitals of like energies are listed together. Atoms beyond Ne have that basis uncontracted, and SBKJC core potentials, after Huo and Kim (Chem. Phys. Lett. 319, 576). Ionisation from those cores is left out.", "on_G₀W₀'s_levels": "The same sum, on ωB97X-D3(BJ)'s orbitals in that basis, with their binding energies from PySCF's G₀W₀ (density-fitted, by analytic continuation), and with no level moved. Each estimates a band of the photoelectron spectrum, without spin–orbit coupling, though beyond about 20 eV a real band often breaks up into satellites. Levels that DFT puts deeper than 40 eV only keep DFT's energies, and are marked so. A level's make-up is Löwdin's, in the free atoms' orbitals. Each spin has levels of its own, which only roughly stand for the ion's multiplets.", "dipole_and_polarisability": "ωB97M-V without its VV10 term, in PySCF, with all electrons in x2c-TZVPPall and diffuse functions. The polarisability is the electronic part alone, from the dipole in small static fields."}, "checks_against_measurements": ["On 1 measured peak cross section of a transition metal's compound, BEB on Hartree–Fock's levels is off by 0.30 Å² (2.0%), but that is too few to judge. BEB on G₀W₀'s levels is off by 9.7%.", "The rates, and the cross sections away from the peak, aren't checked.", "On 23 measured first photoelectron bands of transition metals' compounds (mostly closed shells), G₀W₀ is off by a mean of 0.25 eV (2.6%) and at most 0.7 eV, which passes the limit of 5% that was set beforehand. Their deeper levels aren't checked.", "On 16 measured polarisabilities (of hydrides, halides, three metallocenes and OsO4), ωB97M-V is off by a mean of 0.31 Å³ (3.6%), which passes the limit of 6% that was set beforehand, as do its trends. It had no case like this one, so this counts as unchecked."], "vertical_ionisation_energy_eV": {"ωB97M-V": 6.02, "PBE0-D3(BJ)": 6.4, "r²SCAN-D4": 6.62, "B2GP-PLYP-D3(BJ)": 6.06, "CCSD(T)": 5.88}, "Hartree–Fock_orbitals_[binding_eV,kinetic_eV,electrons]": [[5.4, 32.1, 1, "moved to the ionisation energy"], [13.0, 183.0, 2], [13.9, 219.1, 1], [15.0, 224.2, 2], [15.2, 207.2, 1], [15.4, 261.1, 4], [16.5, 49.9, 2], [16.9, 100.0, 1], [17.0, 51.0, 3], [17.2, 83.1, 1], [17.4, 72.1, 1], [18.2, 55.2, 1], [18.3, 61.3, 1], [19.1, 101.2, 1], [19.2, 84.9, 1], [21.7, 71.8, 2], [22.0, 69.4, 1], [22.4, 69.5, 1], [40.8, 77.5, 4], [94.0, 137.7, 6], [142.7, 72.3, 2], [309.4, 436.2, 4], [562.0, 794.4, 4]], "BEB_cross_section_Å²": {"8 eV": 0.439, "10 eV": 0.83, "12 eV": 1.14, "15 eV": 1.52, "20 eV": 2.56, "30 eV": 4.82, "50 eV": 7.08, "70 eV": 7.92, "100 eV": 8.2, "200 eV": 7.36, "500 eV": 4.94, "1000 eV": 3.2}, "its_peak": {"eV": 100, "Å²": 8.2}, "BEB_rate_coefficient_for_Maxwellian_electrons_m³_per_s": {"kT = 2 eV": {"value": 9.4e-16, "with_the_methods'_highest_and_lowest_ionisation_energies": [6.1e-16, 1.1e-15]}, "kT = 3 eV": {"value": 3.6e-15, "with_the_methods'_highest_and_lowest_ionisation_energies": [2.6e-15, 3.9e-15]}, "kT = 5 eV": {"value": 1.4e-14, "with_the_methods'_highest_and_lowest_ionisation_energies": [1.1e-14, 1.4e-14]}, "kT = 10 eV": {"value": 5.4e-14, "with_the_methods'_highest_and_lowest_ionisation_energies": [4.9e-14, 5.6e-14]}}, "on_G₀W₀'s_levels": {"G₀W₀_levels_[binding_eV,kinetic_eV,electrons,make-up]": [[6.0, 38.8, 1, "62% C 2p, 27% O 2p"], [10.6, 197.2, 2, "68% Cu 3d"], [11.2, 227.1, 1, "87% Cu 3d"], [11.5, 254.2, 7, "96% Cu 3d"], [14.7, 49.8, 1, "41% C 2s, 33% C 2p"], [15.0, 50.6, 1, "39% C 2s, 33% C 2p"], [15.2, 53.4, 1, "68% O 2p, 29% C 2p"], [15.3, 62.8, 1, "61% O 2p, 30% C 2p"], [15.8, 53.9, 3, "68% O 2p, 29% C 2p"], [15.8, 61.0, 3, "63% O 2p, 30% C 2p"], [16.5, 81.5, 2, "40% O 2p"], [18.9, 70.0, 3, "47% O 2p, 24% C 2s"], [19.3, 68.4, 1, "31% O 2p, 30% C 2s"], [34.6, 78.7, 4, "58% O 2s"], [80.6, 137.5, 6, "100% Cu 3p", "DFT's"], [124.5, 72.1, 2, "98% Cu 3s", "DFT's"], [282.9, 435.4, 4, "100% C 1s", "DFT's"], [525.3, 793.7, 4, "100% O 1s", "DFT's"]], "BEB_cross_section_Å²": {"8 eV": 0.407, "10 eV": 0.758, "12 eV": 1.12, "15 eV": 1.77, "20 eV": 3.46, "30 eV": 6.29, "50 eV": 8.94, "70 eV": 9.87, "100 eV": 10.1, "200 eV": 9.0, "500 eV": 6.0, "1000 eV": 3.87}, "its_peak": {"eV": 96, "Å²": 10.1}, "BEB_rate_coefficient_for_Maxwellian_electrons_m³_per_s": {"kT = 2 eV": 9.3e-16, "kT = 3 eV": 3.9e-15, "kT = 5 eV": 1.6e-14, "kT = 10 eV": 6.9e-14}, "agreement": "Its first level, at 5.95 eV, is 1% below ωB97M-V's vertical ionisation energy without its spin–orbit shift. Its peak is 24% above that on Hartree–Fock's levels, and its rate at kT = 3 eV is 7% above theirs."}, "in_ωB97M-V": {"dipole_moment_D": 0.0, "mean_polarisability_Å³": 15.7}, "atoms_in_ωB97X-D3(BJ)_Å": "Cu 0.000 0.000 0.000; C -1.528 0.394 0.905; O -2.489 0.643 1.474; C 1.528 -0.395 -0.904; O 2.489 -0.643 -1.474", "run_times": ["ωB97X-D3(BJ) relaxations of a neutral species, with its vibrations, and its single points in four functionals and with spin–orbit coupling, and its ions at that structure, its Hartree–Fock orbitals and its dipole in small fields, in PySCF (5 atoms): 797 s on 4 vCPUs (AMD EPYC).", "ωB97X-D3(BJ) single points of a neutral and its cation, with the neutral's Hartree–Fock orbitals and G0W0 levels, in PySCF (5 atoms): 85 s on 4 vCPUs (Intel Xeon)."]}